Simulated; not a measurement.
{"formula": "RbP11", "space_group": "P2_1/m", "property": "electric field gradients and quadrupole couplings", "method": {"name": "r²SCAN+rVV10", "program": "dft", "known_error": "In our tests on 74 crystals, 83 quadrupole couplings of various elements lay typically 10% from the measured ones, and within 25% four times in five, though small ones can be far off."}, "notes": ["The gradients are for atoms at rest. Vzz is the tensor's principal value of largest size. A coupling is the size of eQVzz/h, for the isotope's tabulated quadrupole moment Q (Stone, IAEA, INDC(NDS)-0833, 2021). A site's number counts its element's sites in the structure's order."], "caution": "Some of these results are doubtful; see the notes after them.", "values": {"sites": {"Rb": {"Vzz_1e21_V_per_m2": -3.93, "asymmetry": 0.61, "Vzz_axis": "towards a neighbouring P", "isotope": "87Rb", "quadrupole_coupling_size_MHz": 12.7, "highest_NQR_line_MHz": 6.73}, "P1": {"Vzz_1e21_V_per_m2": -9.25, "asymmetry": 0.38}, "P2": {"Vzz_1e21_V_per_m2": -9.0, "asymmetry": 0.03}, "P3": {"Vzz_1e21_V_per_m2": -9.95, "asymmetry": 0.05}, "P4": {"Vzz_1e21_V_per_m2": -8.99, "asymmetry": 0.2}, "P5": {"Vzz_1e21_V_per_m2": 11.5, "asymmetry": 0.97}, "P6": {"Vzz_1e21_V_per_m2": -9.17, "asymmetry": 0.03}, "P7": {"Vzz_1e21_V_per_m2": 10.5, "asymmetry": 0.82}, "P8": {"Vzz_1e21_V_per_m2": -10.2, "asymmetry": 0.05}, "P9": {"Vzz_1e21_V_per_m2": -9.57, "asymmetry": 0.35}, "P10": {"Vzz_1e21_V_per_m2": -10.5, "asymmetry": 0.04}, "P11": {"Vzz_1e21_V_per_m2": -9.13, "asymmetry": 0.22}, "P12": {"Vzz_1e21_V_per_m2": -9.49, "asymmetry": 0.38}, "P13": {"Vzz_1e21_V_per_m2": -9.52, "asymmetry": 0.2}, "P14": {"Vzz_1e21_V_per_m2": -10.1, "asymmetry": 0.33}, "P15": {"Vzz_1e21_V_per_m2": -8.93, "asymmetry": 0.22}}}, "structure": {"cell": {"a": 6.527, "b": 9.738, "c": 17.88, "beta": 94.64}, "sites": [["Rb", "4f", 0.0788, 0.0347, 0.1652], ["P", "2e", 0.3443, 0.25, 0.5405], ["P", "2e", 0.4035, 0.25, 0.9039], ["P", "2e", 0.4777, 0.25, 0.2788], ["P", "2e", 0.6271, 0.25, 0.6271], ["P", "2e", 0.7343, 0.25, 0.9186], ["P", "2e", 0.7563, 0.25, 0.0389], ["P", "2e", 0.8069, 0.25, 0.277], ["P", "2e", 0.882, 0.25, 0.3965], ["P", "4f", 0.1389, 0.095, 0.584], ["P", "4f", 0.2066, 0.1321, 0.7065], ["P", "4f", 0.2989, 0.0877, 0.9785], ["P", "4f", 0.3142, 0.588, 0.5579], ["P", "4f", 0.4066, 0.0856, 0.3598], ["P", "4f", 0.4547, 0.5957, 0.2911], ["P", "4f", 0.4521, 0.5871, 0.9253]], "relaxed_in": "r²SCAN+rVV10", "starting_structure": "a calculated one from the Materials Project"}, "ground_state": {"method": "r²SCAN+rVV10", "program": "dft", "energy_above_hull_meV_per_atom": 0, "magnetic_order": "none"}, "notes_on_the_results": {"notes": ["Where the asymmetry is near 1, Vzz's sign and axis say little.", "The remaining notes are on the crystal's structure and ground state.", "At its size, the gap in r²SCAN+rVV10 is typically 20 to 40% too narrow, by our tests, and can be under half the real one."]}, "run_times": {"this_property": ["r²SCAN+rVV10 single point with electric field gradients (48 atoms, 36 k-points): 54 s on 16 vCPUs (Intel Xeon)."]}}